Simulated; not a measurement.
{"formula": "TiWMoMn", "space_group": "F-43m", "property": "magnetic moments under pressure", "method": {"name": "r²SCAN, from cells of slightly less and more volume with the shape and atoms relaxed, at 0 K", "program": "dft", "known_error": "In our tests of r²SCAN on three strongly magnetic metals, the net moment's fall with pressure was within 12% of the measured one in two of them, but three times too small in YFe₂, and in 29 crystals whose d ln m/d ln V was 1 or more, another meta-GGA found no magnetic order in half, and typically differed by a factor of two in the rest."}, "notes": ["The values leave out spin–orbit coupling.", "The remaining notes are on the crystal's structure and ground state.", "r²SCAN can give a metal moments that are too large, or that the real one lacks, and can choose the wrong order."], "caution": "Some of these results are doubtful; see the notes after them.", "values": {"log_moment_slope_with_log_volume": 5.82, "hydrostatic_bulk_modulus_GPa": 199}, "structure": {"cell": {"a": 6.151}, "sites": [["Ti", "4a", 0, 0, 0], ["W", "4b", 0.5, 0.5, 0.5], ["Mo", "4c", 0.25, 0.25, 0.25], ["Mn", "4d", 0.75, 0.75, 0.75]], "relaxed_in": "r²SCAN", "starting_structure": "a calculated one from the Alexandria database"}, "ground_state": {"method": "r²SCAN", "program": "dft", "energy_above_hull_meV_per_atom": 79, "magnetic_order": "ferromagnetic"}, "notes_on_the_results": {"notes": ["With 2% less and more volume (steps of 0.02 in ln V), and the shape and atoms relaxed, in the same magnetic order, the pressure changes by +4.24 and −3.74 GPa, which is a bulk modulus of 199 GPa.", "The integral of the spin density's size, which is 0.72 μB per atom, changes by −11.02% when squeezed and by +12.27% when stretched, so d ln m/d ln V is 5.82. The net moment changes by −0.033 and +0.041 μB per formula unit.", "Its elastic constants didn't settle whether the structure is mechanically stable, and these results are for it with its symmetry kept."]}, "run_times": {"this_property": ["r²SCAN relaxation in a fixed cell, 3 runs (4 atoms, 15×15×15 k-mesh, spin-polarised, 1 step): 7 to 13 s each on 16 vCPUs, summing to 27 s."]}}